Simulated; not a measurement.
{"formula": "Gd3Ga5O12", "space_group": "Ia-3d", "property": "the elastic constants, and the bulk, shear and Young's moduli", "method": {"name": "small strains, starting from the crystal as relaxed in r²SCAN+D4", "program": "our DFT code", "run_in": "r²SCAN+D4", "as_run": ["Our DFT code strained the relaxed crystal, in r²SCAN+D4."], "in_general": "The cell is strained slightly along each independent direction, its atoms are relaxed, and the elastic constants are read from the stresses, in the ground state's own method and magnetic order. The moduli are Hill's means for a dense polycrystal at 0 K. They say how a perfect crystal gives at first, and nothing of when it yields or breaks. Our DFT code, VASP or ABINIT gives the forces and stresses, and our own scripts fit the constants to them. Outside our DFT code they also relax the atoms, and they correct VASP's stress for its cutoff."}, "notes": ["Our DFT code strained the relaxed crystal, in r²SCAN+D4."], "structure": {"cell": {"a": 12.343}, "sites": [["Gd", "24c", 0.125, 0, 0.25], ["Ga", "16a", 0, 0, 0], ["Ga", "24d", 0.375, 0, 0.25], ["O", "96h", 0.0288, 0.0542, 0.6492]], "relaxed_in": "r²SCAN+D4", "starting_structure": "a measured one from the Crystallography Open Database"}, "values": {"bulk_modulus_in_GPa": 177, "shear_modulus_in_GPa": 88, "Young's_modulus_in_GPa": 225}, "notes_on_the_results": {"notes": ["Elastic constants in GPa (atoms relaxed under strains of about 1%, averaged over magnetic domains): C₁₁ = 290, C₁₂ = 121, C₄₄ = 89.7.", "A polycrystal, by Hill's mean: bulk modulus 177 GPa, shear modulus 87.5 GPa, Young's modulus 225 GPa, Poisson's ratio 0.29.", "A scan of these strained cells with the program dftd4 found no sharp step in D4."]}, "run_times": {"this_calculation": ["Our DFT code, r²SCAN+D4 relaxation in a fixed cell for the elastic constants, 5 runs (80 atoms, 3×3×3 k-mesh, spin-polarised): from 8.8 min (3 steps) to 72 min (6 steps) on 16 vCPUs, summing to 3.2 h.", "dftd4, D4 dispersion coefficients under strain (80 atoms): 3 s on 4 vCPUs (AMD EPYC).", "Together these used 51 vCPU-hours."]}}